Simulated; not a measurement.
{"property": "how strain changes a hop's barrier", "host": "zinc-blende AlAs", "formula": "AlAs", "defect": "Se on a site of As paired with a vacancy of As", "symbol": "Se_As–v_As", "method": "Plane-wave PAW DFT, in a supercell of 256 sites with one k-point away from Γ, Gaussian smearing of 0.01 eV and no symmetry, at 0 K and without vibrations, dispersion or spin–orbit coupling. The starts are the lowest form and the highest saddle of the lowest path for long-range travel that a search with elastic bands had found in r²SCAN, without strain and with an older build. That path keeps the vacancy within 5.6 Å of the guest. r²SCAN relaxed the atoms to 0.005 eV/Å without strain, and to 0.01 at each strain of the series. The saddle, to twice those forces, came from a minimum-mode search that tested its curvature and order once but not its ends, and was mostly followed by relaxations across that mode and our own Newton steps along it. HSE06 and PBEsol each moved the atoms again, without strain. Each method has its own lattice and elastic constants, and its cutoff's middle is 450 eV in r²SCAN, 390 eV in HSE06 and 390 eV in PBEsol. Each relaxed cell was searched for lower electronic states. A strained one starts from the unstrained structure and magnetic order, so another form may come lower under strain. Dipoles come from the stress less the perfect supercell's, averaged over the defect's own symmetry. Charged formation energies have Kumagai and Oba's correction, with r²SCAN's static permittivity and its slope in the strain. Their dipoles take the band edge's own slope, in place of the program's estimated offset. A barrier is a plain difference of energies.", "known_error": "This kind missed its check against measurements. The main methods missed five measured migration volumes, all small, by 93% of their mean size on average. Only one was in a host with a gap, germanium, where r²SCAN has the right sign but over twice the size. No saddle's anisotropy was checked. A migration volume can depend on the supercell's size, mostly in oxides and Ge. In r²SCAN a larger supercell changed 13 of 77 migration volumes by over 10% and 0.5 Å³, with a median of 19% among those. Ten of them were among the 32 in oxides, and two among the five in Ge.", "definitions": "Strain and stress are positive in tension. The conventional cell's a lies along x and its b in the plane of x and y, and tensors are listed as xx, yy, zz, yz, xz and xy. The elastic dipole is minus the formation energy's slope in the strain, with the atoms' chemical potentials fixed. The relaxation volume is that energy's slope in the pressure, where 1 Å³ is 6.24 meV/GPa. It's the crystal's change of volume at a fixed number of sites. An atom's listed neighbours are only its nearest, and may leave out bonds that are over about a tenth longer. So these volumes and the series leave out the new site that a vacancy's atom may take elsewhere, which its formation volume and enthalpy would include. A charged defect's values depend on where its electrons go, and have the Fermi level tied to the valence band's top unless they name the conduction band. Where a strain splits either edge, dipoles and slopes take its mean. The barrier is the saddle's energy over the lowest form's, which needn't lie beside it, and leaves out the defect's formation. The migration dipole is the saddle's less the mean over the lowest form's orientations, and a positive migration volume means that pressure raises the barrier. Under biaxial strain the crystal is a film on the named plane with a free face, and under uniaxial stress a bar along the named direction with free sides, both by linear elasticity. Slopes are for the printed orientation under each equivalent plane or direction. The series takes at each sign the one that lowers the energy most, as if the defect could turn, and does so for the form and the saddle separately, so it gives the easiest copy of this hop, which needn't be enough for long-range travel. The barrier's slopes hold only while a strain splits the lowest form's orientations by less than kT.", "notes": ["This charge needn't be the stable one at a given Fermi level.", "At a volume change of +1.5% in r²SCAN, the lowest form may have changed its form, as an atom moved 0.32 Å."], "host_crystal": {"space_group": "F-43m", "a_b_c_Å": {"r²SCAN": [5.679, 5.679, 5.679], "HSE06": [5.683, 5.683, 5.683], "PBEsol": [5.674, 5.674, 5.674]}, "volume_per_atom_Å3": {"r²SCAN": 22.89, "HSE06": 22.94, "PBEsol": 22.84}, "bulk_modulus_GPa": {"r²SCAN": 76, "HSE06": 76, "PBEsol": 72}, "elastic_constants_in_r²SCAN_GPa": {"C11": 116, "C12": 55, "C44": 58}, "band_gap_eV": {"r²SCAN": 1.81, "HSE06": 2.09, "PBEsol": 1.34}, "gap_under_pressure_meV_per_GPa": {"r²SCAN": -19.6, "HSE06": -21.4, "PBEsol": -23.3}}, "lowest_form": {"charge": -2, "net_spin_μB": 0, "structure_in_r²SCAN": {"point_group_within_0.04_Å": "m", "in_words": "One Se has 3 Al at 2.46 Å, and lies on a site of As, which in the perfect crystal has 4 neighbours at a mean 2.46 Å. One Al has 3 Al at 2.52 to 2.56 Å, and lies 0.61 Å from a site of As, which in the perfect crystal has 4 neighbours at a mean 2.46 Å. A site of Al, which in the perfect crystal has 4 neighbours at a mean 2.46 Å, is empty, with 1 Al at 1.87 Å, 2 As at 2.19 Å and 1 Se at 2.48 Å from its middle. The host's other largest moves are As by 0.31 Å and As by 0.31 Å.", "nearest_atoms_Å": ["Se 1.32 -1.32 0.65", "Al -1.23 1.23 0.15", "As -1.47 -1.12 -2.00", "As 1.12 1.47 -2.00", "Al 2.75 -2.75 -0.76", "Al 2.77 0.08 2.07", "Al -0.08 -2.77 2.07", "Al -2.84 2.84 -0.91", "Al -2.77 0.03 1.81", "Al -0.03 2.77 1.81"]}, "elastic_dipole_eV": {"r²SCAN": [-3.8, -3.8, -7.0, -6.8, 6.8, 3.4], "HSE06": [-4.3, -4.3, -7.6, -6.9, 6.9, 3.4], "PBEsol": [-7.7, -7.7, -11.1, -6.6, 6.6, 2.9]}, "relaxation_volume_Å3": {"r²SCAN": -10.3, "HSE06": -11.5, "PBEsol": -19.7}, "relaxation_volume_with_the_Fermi_level_at_the_conduction_band_Å3": {"r²SCAN": -4.0, "HSE06": -4.6, "PBEsol": -12.2}}, "saddle": {"charge": -2, "net_spin_μB": 0, "structure_in_r²SCAN": {"point_group_within_0.04_Å": "1", "in_words": "One Se has 3 Al at 2.46 to 2.50 Å, and lies on a site of As, which in the perfect crystal has 4 neighbours at a mean 2.46 Å. One Al lies between the sites, with 1 As at 2.33 Å, 1 As at 2.49 Å and 1 Al at 2.58 Å. One As lies between the sites, with 1 Al at 2.33 Å and 3 Al at 2.54 to 2.75 Å. A site of Al, which in the perfect crystal has 4 neighbours at a mean 2.46 Å, is empty, with 1 As at 2.47 Å and 1 Se at 2.49 Å from its middle. A site of As, which in the perfect crystal has 4 neighbours at a mean 2.46 Å, is empty, with 1 Al at 2.24 Å and 2 Al at 2.40 to 2.45 Å from its middle. A site of As, which in the perfect crystal has 4 neighbours at a mean 2.46 Å, is empty, with 1 Al at 1.70 Å and 2 Al at 2.05 to 2.18 Å from its middle. The host's other largest moves are Al by 0.82 Å, Al by 0.42 Å, Al by 0.37 Å and Al by 0.35 Å.", "nearest_atoms_Å": ["Al 0.25 -0.51 -1.20", "As -0.20 1.39 0.06", "Se 1.08 -2.02 1.32", "Al -2.92 0.07 2.36", "Al -3.02 1.97 0.15", "Al -0.45 2.02 2.62", "Al -0.43 2.14 -2.57", "Al 2.28 -0.73 -2.78", "Al 2.15 2.34 0.13", "Al 2.52 -3.47 -0.06", "As -1.72 -1.99 -1.57", "Al -0.39 -3.38 2.81", "Al 2.48 -0.58 2.80"]}, "elastic_dipole_eV": {"r²SCAN": [-12.5, -4.8, -9.0, 9.3, 7.9, -7.6], "HSE06": [-13.2, -5.8, -9.7, 9.1, 7.9, -7.3], "PBEsol": [-14.3, -7.7, -12.0, 7.5, 6.6, -5.1]}, "relaxation_volume_Å3": {"r²SCAN": -18.6, "HSE06": -20.3, "PBEsol": -25.1}, "relaxation_volume_with_the_Fermi_level_at_the_conduction_band_Å3": {"r²SCAN": -12.3, "HSE06": -13.4, "PBEsol": -17.7}}, "hop": {"largest_moves_between_its_ends": "As by (-2.6, -0.1, 2.6) Å, Al by (0.2, 1.9, -0.4) Å and Al by (-0.4, 0.4, -0.8) Å", "barrier_eV": {"r²SCAN": 2.82, "HSE06": 2.76, "PBEsol": 2.14}, "migration_dipole_eV": {"r²SCAN": [-7.7, 0.1, -4.1, 9.3, 7.9, -7.6], "HSE06": [-7.8, -0.3, -4.3, 9.1, 7.9, -7.3], "PBEsol": [-5.4, 1.2, -3.1, 7.5, 6.6, -5.1]}, "migration_volume_Å3": {"r²SCAN": -8.2, "HSE06": -8.8, "PBEsol": -5.4}, "slopes_of_the_barrier": {"meV_per_%_of_biaxial_strain": {"(0 0 1)": {"r²SCAN": 37, "HSE06": 41, "PBEsol": 11}, "(0 1 0)": {"r²SCAN": 119, "HSE06": 117, "PBEsol": 97}, "(1 0 0)": {"r²SCAN": -33, "HSE06": -28, "PBEsol": -35}}, "meV_per_%_of_strain_under_uniaxial_stress": {"[1 1 0]": {"r²SCAN": 95, "HSE06": 95, "PBEsol": 57}, "[1 -1 0]": {"r²SCAN": -59, "HSE06": -55, "PBEsol": -47}, "[1 0 -1]": {"r²SCAN": 139, "HSE06": 139, "PBEsol": 115}, "[0 1 1]": {"r²SCAN": -110, "HSE06": -107, "PBEsol": -94}, "[0 1 -1]": {"r²SCAN": 78, "HSE06": 80, "PBEsol": 60}, "[1 0 1]": {"r²SCAN": -22, "HSE06": -24, "PBEsol": -20}}}, "classical_rates_with_an_assumed_prefactor_of_1e13_per_s": {"at_400_°C": {"log10_of_hops_per_s": {"r²SCAN": -8.1, "HSE06": -7.7, "PBEsol": -3.0}, "factor_at_1_GPa_of_pressure": {"r²SCAN": 2.4, "HSE06": 2.6, "PBEsol": 1.8}, "range_of_the_methods_in_decades": 5.1}}}, "agreement_of_the_methods": "Each of the defect's volumes and slopes has 3 methods. Of the 14 that aren't close to zero, they agree on every sign, and their range is a median 25% of the largest size.", "series_in_r²SCAN": {"hydrostatic_pressure": {"volume_change_%": [-1.5, 0.0, 1.5], "pressure_GPa": [1.17, 0.0, -1.1], "lowest_form": {"mean_distance_from_Se_to_its_3_nearest_Al_Å": [2.454, 2.464, 2.473]}, "saddle": {"mean_distance_from_Se_to_its_3_nearest_Al_Å": [2.478, 2.485, 2.493], "mean_distance_from_an_empty_site_of_As_to_its_neighbours_less_any_that_has_left_its_site_Å": [2.145, 2.168, 2.192]}, "barrier_eV": [2.77, 2.821, 2.893]}, "biaxial_strain_on_(0 0 1)_unless_another_is_named": {"strain_%": [-2.0, -1.0, 0.0, 1.0, 2.0], "stress_GPa": [-2.55, -1.23, 0.0, 1.15, 2.24], "volume_change_per_unit_strain": 1.05, "lowest_form": {"plane": ["(0 1 0)", "(0 1 0)", null, "(0 0 1)", "(0 0 1)"], "mean_distance_from_Se_to_its_3_nearest_Al_Å": [2.448, 2.456, 2.464, 2.469, 2.476]}, "saddle": {"plane": ["(0 1 0)", "(0 1 0)", null, "(1 0 0)", "(1 0 0)"], "mean_distance_from_Se_to_its_3_nearest_Al_Å": [2.487, 2.481, 2.485, 2.489, 2.492], "mean_distance_from_an_empty_site_of_As_to_its_neighbours_less_any_that_has_left_its_site_Å": [2.128, 2.155, 2.168, 2.183, 2.2]}, "barrier_eV": [2.678, 2.74, 2.821, 2.826, 2.826]}, "uniaxial_stress_along_[1 1 0]_unless_another_is_named": {"strain_%": [-1.0, 0.0, 1.0], "stress_GPa": [-1.2, 0.0, 1.15], "volume_change_per_unit_strain": 0.52, "lowest_form": {"direction": ["[1 0 -1]", null, "[0 1 -1]"], "mean_distance_from_Se_to_its_3_nearest_Al_Å": [2.458, 2.464, 2.465]}, "saddle": {"direction": ["[1 0 -1]", null, "[0 1 1]"], "mean_distance_from_Se_to_its_3_nearest_Al_Å": [2.481, 2.485, 2.487], "mean_distance_from_an_empty_site_of_As_to_its_neighbours_less_any_that_has_left_its_site_Å": [2.165, 2.168, 2.18]}, "barrier_eV": [2.778, 2.821, 2.766]}}, "run_times": ["r²SCAN relaxation and search for lower states of the perfect supercell, in the DFT code (256 atoms): 180 s on 32 vCPUs (AMD EPYC).", "r²SCAN relaxation and search for lower states, in the DFT code (255 atoms): 549 s on 32 vCPUs (AMD EPYC 9755).", "r²SCAN relaxations and searches for lower states under strain of the perfect supercell, in the DFT code, 7 runs (256 atoms): 357 to 1,077 s each on 32 vCPUs (AMD EPYC, AMD EPYC 9755, Intel Xeon).", "r²SCAN relaxations and searches for lower states under strain, in the DFT code (255 atoms): 4,622 s on 32 vCPUs (Intel Xeon 6975P-C).", "r²SCAN saddle search and search for lower states, in the DFT code (255 atoms): 2,333 s on 32 vCPUs (AMD EPYC 9755).", "r²SCAN saddle searches and searches for lower states under strain, in the DFT code (255 atoms): 8,106 s on 32 vCPUs (Intel Xeon 6975P-C).", "HSE06 relaxation and search for lower states of the perfect supercell, in the DFT code (256 atoms): 62 s on one H200.", "HSE06 relaxation and search for lower states, in the DFT code (255 atoms): 78 s on one H100.", "HSE06 saddle search and search for lower states, in the DFT code (255 atoms): 112 s on one H100.", "PBEsol relaxation and search for lower states of the perfect supercell, in the DFT code (256 atoms): 256 s on 16 vCPUs (AMD EPYC).", "PBEsol relaxation and search for lower states, in the DFT code (255 atoms): 669 s on 16 vCPUs (AMD EPYC 9755).", "PBEsol saddle search and search for lower states, in the DFT code (255 atoms): 2,774 s on 16 vCPUs (AMD EPYC 9755)."]}